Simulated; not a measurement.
{"formula": "C14H15N3S", "space_group": "P-1", "property": "electric field gradients and quadrupole couplings", "method": {"name": "r²SCAN+rVV10", "program": "dft", "known_error": "In our tests on 74 crystals, 83 quadrupole couplings of various elements lay typically 10% from the measured ones, and within 25% four times in five, though small ones can be far off."}, "notes": ["The gradients are for atoms at rest. Vzz is the tensor's principal value of largest size. A coupling is the size of eQVzz/h, for the isotope's tabulated quadrupole moment Q (Stone, IAEA, INDC(NDS)-0833, 2021). A site's number counts its element's sites in the structure's order.", "Our tests had no ²H, and no ¹⁴N in a molecule. Where water or a CH₃, NH₃ or NH₄ group turns, a measured coupling is an average, and can be far smaller.", "The remaining notes are on the crystal's structure and ground state.", "In a crystal of molecules, the gap in r²SCAN+rVV10 was typically 35 to 45% narrower than by G₀W₀ in our tests."], "caution": "Some of these results are doubtful; see the notes after them.", "values": {"sites": {"C1": {"Vzz_1e21_V_per_m2": 2.4, "asymmetry": 0.73}, "C2": {"Vzz_1e21_V_per_m2": 2.75, "asymmetry": 0.32}, "C3": {"Vzz_1e21_V_per_m2": 3.16, "asymmetry": 0.11}, "C4": {"Vzz_1e21_V_per_m2": -2.77, "asymmetry": 0.42}, "C5": {"Vzz_1e21_V_per_m2": 2.52, "asymmetry": 0.13}, "C6": {"Vzz_1e21_V_per_m2": 3.11, "asymmetry": 0.13}, "C7": {"Vzz_1e21_V_per_m2": 2.79, "asymmetry": 0.16}, "C8": {"Vzz_1e21_V_per_m2": 2.85, "asymmetry": 0.16}, "C9": {"Vzz_1e21_V_per_m2": 2.68, "asymmetry": 0.35}, "C10": {"Vzz_1e21_V_per_m2": 3.03, "asymmetry": 0.19}, "C11": {"Vzz_1e21_V_per_m2": 2.83, "asymmetry": 0.28}, "C12": {"Vzz_1e21_V_per_m2": 0.85, "asymmetry": 0.42}, "C13": {"Vzz_1e21_V_per_m2": 3.03, "asymmetry": 0.4}, "C14": {"Vzz_1e21_V_per_m2": 0.55, "asymmetry": 0.96}, "H1": {"Vzz_1e21_V_per_m2": 2.83, "asymmetry": 0.06, "isotope": "2H", "quadrupole_coupling_size_MHz": 0.196, "highest_NQR_line_MHz": 0.15}, "H2": {"Vzz_1e21_V_per_m2": 2.91, "asymmetry": 0.06, "isotope": "2H", "quadrupole_coupling_size_MHz": 0.201, "highest_NQR_line_MHz": 0.154}, "H3": {"Vzz_1e21_V_per_m2": 3.38, "asymmetry": 0.16, "isotope": "2H", "quadrupole_coupling_size_MHz": 0.234, "highest_NQR_line_MHz": 0.185}, "H4": {"Vzz_1e21_V_per_m2": 3.12, "asymmetry": 0.21, "isotope": "2H", "quadrupole_coupling_size_MHz": 0.216, "highest_NQR_line_MHz": 0.173}, "H5": {"Vzz_1e21_V_per_m2": 2.85, "asymmetry": 0.05, "isotope": "2H", "quadrupole_coupling_size_MHz": 0.197, "highest_NQR_line_MHz": 0.151}, "H6": {"Vzz_1e21_V_per_m2": 2.92, "asymmetry": 0.06, "isotope": "2H", "quadrupole_coupling_size_MHz": 0.202, "highest_NQR_line_MHz": 0.154}, "H7": {"Vzz_1e21_V_per_m2": 2.78, "asymmetry": 0.03, "isotope": "2H", "quadrupole_coupling_size_MHz": 0.192, "highest_NQR_line_MHz": 0.145}, "H8": {"Vzz_1e21_V_per_m2": 2.62, "asymmetry": 0.03, "isotope": "2H", "quadrupole_coupling_size_MHz": 0.181, "highest_NQR_line_MHz": 0.137}, "H9": {"Vzz_1e21_V_per_m2": 2.85, "asymmetry": 0.07, "isotope": "2H", "quadrupole_coupling_size_MHz": 0.197, "highest_NQR_line_MHz": 0.151}, "H10": {"Vzz_1e21_V_per_m2": 2.83, "asymmetry": 0.04, "isotope": "2H", "quadrupole_coupling_size_MHz": 0.195, "highest_NQR_line_MHz": 0.148}, "H11": {"Vzz_1e21_V_per_m2": 2.73, "asymmetry": 0.05, "isotope": "2H", "quadrupole_coupling_size_MHz": 0.189, "highest_NQR_line_MHz": 0.144}, "H12": {"Vzz_1e21_V_per_m2": 2.83, "asymmetry": 0.03, "isotope": "2H", "quadrupole_coupling_size_MHz": 0.195, "highest_NQR_line_MHz": 0.148}, "H13": {"Vzz_1e21_V_per_m2": 2.77, "asymmetry": 0.02, "isotope": "2H", "quadrupole_coupling_size_MHz": 0.191, "highest_NQR_line_MHz": 0.144}, "H14": {"Vzz_1e21_V_per_m2": 2.92, "asymmetry": 0.05, "isotope": "2H", "quadrupole_coupling_size_MHz": 0.202, "highest_NQR_line_MHz": 0.154}, "H15": {"Vzz_1e21_V_per_m2": 2.89, "asymmetry": 0.06, "isotope": "2H", "quadrupole_coupling_size_MHz": 0.2, "highest_NQR_line_MHz": 0.153}, "N1": {"Vzz_1e21_V_per_m2": -8.53, "asymmetry": 0.29, "Vzz_axis": "at 88° to the line to its nearest atom, an H", "isotope": "14N", "quadrupole_coupling_size_MHz": 4.21, "highest_NQR_line_MHz": 3.47}, "N2": {"Vzz_1e21_V_per_m2": -9.49, "asymmetry": 0.51, "Vzz_axis": "at 87° to the line to its nearest atom, an H", "isotope": "14N", "quadrupole_coupling_size_MHz": 4.69, "highest_NQR_line_MHz": 4.11}, "N3": {"Vzz_1e21_V_per_m2": -9.62, "asymmetry": 0.67, "Vzz_axis": "at 42° to its shortest bond (to C)", "isotope": "14N", "quadrupole_coupling_size_MHz": 4.75, "highest_NQR_line_MHz": 4.36}, "S": {"Vzz_1e21_V_per_m2": 21.4, "asymmetry": 0.58, "isotope": "33S", "quadrupole_coupling_size_MHz": 36.0, "highest_NQR_line_MHz": 19.0}}}, "structure": {"cell": {"a": 8.583, "b": 8.918, "c": 9.324, "alpha": 103.37, "beta": 95.38, "gamma": 112.37}, "sites": [["C", "2i", 0.0148, 0.1664, 0.3117], ["C", "2i", 0.0289, 0.4631, 0.7844], ["C", "2i", 0.0545, 0.3194, 0.78], ["C", "2i", 0.1156, 0.7714, 0.9016], ["C", "2i", 0.1345, 0.6186, 0.8939], ["C", "2i", 0.1848, 0.3239, 0.8871], ["C", "2i", 0.2259, 0.921, 0.0059], ["C", "2i", 0.2706, 0.6246, 0.9991], ["C", "2i", 0.2898, 0.4729, 0.9946], ["C", "2i", 0.3639, 0.9267, 0.104], ["C", "2i", 0.3858, 0.7815, 0.1007], ["C", "2i", 0.383, 0.6192, 0.6445], ["C", "2i", 0.4615, 0.3029, 0.4165], ["C", "2i", 0.4871, 0.2651, 0.5623], ["H", "2i", 0.0249, 0.7977, 0.307], ["H", "2i", 0.0708, 0.5411, 0.299], ["H", "2i", 0.1459, 0.298, 0.1825], ["H", "2i", 0.1665, 0.1294, 0.4698], ["H", "2i", 0.203, 0.2089, 0.8811], ["H", "2i", 0.2062, 0.0351, 0.0113], ["H", "2i", 0.291, 0.5005, 0.5637], ["H", "2i", 0.3166, 0.7034, 0.6621], ["H", "2i", 0.3918, 0.4776, 0.0763], ["H", "2i", 0.3826, 0.6543, 0.3737], ["H", "2i", 0.3956, 0.2828, 0.631], ["H", "2i", 0.4156, 0.5963, 0.7507], ["H", "2i", 0.4707, 0.1335, 0.5427], ["H", "2i", 0.4545, 1.0466, 0.1809], ["H", "2i", 0.4947, 0.7872, 0.1741], ["N", "2i", 0.0245, 0.2342, 0.1964], ["N", "2i", 0.1687, 0.188, 0.3872], ["N", "2i", 0.3147, 0.2678, 0.3368], ["S", "2i", 0.1684, 0.9344, 0.6331]], "relaxed_in": "r²SCAN+rVV10", "starting_structure": "a measured one from the Crystallography Open Database"}, "ground_state": {"method": "r²SCAN+rVV10", "program": "dft", "energy_above_hull_meV_per_atom": 185, "magnetic_order": "none"}, "notes_on_the_results": {"notes": ["By Löwdin's projections, N1's p orbital along the axis of Vzz holds 1.62 electrons, and the two across it 1.23 each on average; N2's p orbital along the axis of Vzz holds 1.60 electrons, and the two across it 1.17 each on average; N3's p orbital along the axis of Vzz holds 1.56 electrons, and the two across it 1.12 each on average. These counts move charge from anions to cations, so they compare only between sites with like neighbours, and to about 0.03 electron. In our tests such counts followed large changes of a gradient, but not always those of about 10%.", "Where the asymmetry is near 1, Vzz's sign and axis say little.", "The remaining notes are on the crystal's structure and ground state.", "Its volume ends 7% smaller than in the measured structure from which it began. The calculation leaves out thermal and zero-point expansion."]}, "run_times": {"this_property": ["r²SCAN+rVV10 single point with electric field gradients (66 atoms, 64 k-points): 23 s on 16 vCPUs (AMD EPYC).", "r²SCAN+rVV10 single point (66 atoms, 64 k-points): 36 s on 16 vCPUs (AMD EPYC).", "Together these used 16 vCPU-minutes."]}}